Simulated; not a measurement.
{"property": "how strain changes a hop's barrier", "host": "zinc-blende GaP", "formula": "GaP", "defect": "an interstitial In", "symbol": "In_i", "method": "Plane-wave PAW DFT, in a supercell of 256 sites with one k-point away from Γ, Gaussian smearing of 0.01 eV and no symmetry, at 0 K and without vibrations, dispersion or spin–orbit coupling. The starts are the lowest form and the highest saddle of the lowest path for long-range travel that a search with elastic bands had found in r²SCAN, without strain and with an older build. r²SCAN relaxed the atoms to 0.005 eV/Å without strain, and to 0.01 at each strain of the series. The saddle, to twice those forces, came from a minimum-mode search that tested its curvature and order once but not its ends, and was mostly followed by relaxations across that mode and our own Newton steps along it. HSE06 and PBEsol each moved the atoms again, without strain. Each method has its own lattice and elastic constants, and its cutoff's middle is 450 eV in r²SCAN, 390 eV in HSE06 and 390 eV in PBEsol. Each relaxed cell was searched for lower electronic states. A strained one starts from the unstrained structure and magnetic order, so another form may come lower under strain. Dipoles come from the stress less the perfect supercell's, averaged over the defect's own symmetry. Charged formation energies have Kumagai and Oba's correction, with r²SCAN's static permittivity and its slope in the strain. Their dipoles take the band edge's own slope, in place of the program's estimated offset. A barrier is a plain difference of energies.", "known_error": "This kind missed its check against measurements. The main methods missed five measured migration volumes, all small, by 93% of their mean size on average. Only one was in a host with a gap, germanium, where r²SCAN has the right sign but over twice the size. No saddle's anisotropy was checked. A migration volume can depend on the supercell's size, mostly in oxides and Ge. In r²SCAN a larger supercell changed 13 of 77 migration volumes by over 10% and 0.5 Å³, with a median of 19% among those. Ten of them were among the 32 in oxides, and two among the five in Ge.", "definitions": "Strain and stress are positive in tension. The conventional cell's a lies along x and its b in the plane of x and y, and tensors are listed as xx, yy, zz, yz, xz and xy. The elastic dipole is minus the formation energy's slope in the strain, with the atoms' chemical potentials fixed. The relaxation volume is that energy's slope in the pressure, where 1 Å³ is 6.24 meV/GPa. It's the crystal's change of volume at a fixed number of sites. An atom's listed neighbours are only its nearest, and may leave out bonds that are over about a tenth longer. A charged defect's values depend on where its electrons go, and have the Fermi level tied to the valence band's top unless they name the conduction band. Where a strain splits either edge, dipoles and slopes take its mean. The barrier is the saddle's energy over the lowest form's, which needn't lie beside it, and leaves out the defect's formation. The migration dipole is the saddle's less the mean over the lowest form's orientations, and a positive migration volume means that pressure raises the barrier. Under biaxial strain the crystal is a film on the named plane with a free face, and under uniaxial stress a bar along the named direction with free sides, both by linear elasticity. Slopes are for the printed orientation under each equivalent plane or direction. The series takes at each sign the one that lowers the energy most, as if the defect could turn, and does so for the form and the saddle separately, so it gives the easiest copy of this hop, which needn't be enough for long-range travel. The barrier's slopes hold only while a strain splits the lowest form's orientations by less than kT.", "notes": ["In its lowest form the added In has taken a site of Ga, and the atom between the sites is the Ga that it ousted.", "Another path's top lay within 0.15 eV of this saddle, and could come lower under strain.", "This charge needn't be the stable one at a given Fermi level."], "host_crystal": {"space_group": "F-43m", "a_b_c_Å": {"r²SCAN": [5.452, 5.452, 5.452], "HSE06": [5.465, 5.465, 5.465], "PBEsol": [5.438, 5.438, 5.438]}, "volume_per_atom_Å3": {"r²SCAN": 20.26, "HSE06": 20.4, "PBEsol": 20.1}, "bulk_modulus_GPa": {"r²SCAN": 88, "HSE06": 88, "PBEsol": 85}, "elastic_constants_in_r²SCAN_GPa": {"C11": 142, "C12": 61, "C44": 73}, "band_gap_eV": {"r²SCAN": 1.85, "HSE06": 2.27, "PBEsol": 1.46}, "gap_under_pressure_meV_per_GPa": {"r²SCAN": -19.1, "HSE06": -20.1, "PBEsol": -21.1}}, "lowest_form": {"charge": 1, "net_spin_μB": 0, "structure_in_r²SCAN": {"point_group_within_0.04_Å": "mm2", "in_words": "One In has 4 P at 2.47 to 2.61 Å and 1 Ga at 2.90 Å, and lies 0.18 Å from a site of Ga, which in the perfect crystal has 4 neighbours at a mean 2.36 Å. One Ga lies between the sites, with 4 P at 2.45 to 2.47 Å, 5 Ga at 2.86 to 2.87 Å and 1 In at 2.90 Å.", "nearest_atoms_Å": ["In 0.00 1.45 0.00", "Ga 0.00 -1.45 0.00", "P 1.41 -2.87 -1.41", "P -1.41 -2.87 1.41", "P 1.48 2.76 -1.48", "P -1.47 -0.12 -1.47", "P 1.47 -0.12 1.47", "P -1.48 2.76 1.48", "Ga -2.87 -1.48 0.00", "Ga 0.00 -1.48 2.87", "Ga 0.00 -4.31 0.00", "Ga 2.87 -1.48 0.00", "Ga 0.00 -1.48 -2.87"]}, "Bader_charges_and_volumes_in_r²SCAN": "In +0.94 e and 19.9 Å³; Ga +0.48 e and 14.4 Å³; the perfect host's Ga +0.92 e and 14.7 Å³; the perfect host's P -0.92 e and 25.8 Å³", "elastic_dipole_eV": {"r²SCAN": [16.9, 17.3, 16.9, 0.0, -0.4, 0.0], "HSE06": [16.9, 17.3, 16.9, 0.0, -0.4, 0.0], "PBEsol": [16.0, 16.3, 16.0, 0.0, -0.4, 0.0]}, "relaxation_volume_Å3": {"r²SCAN": 31.1, "HSE06": 31.1, "PBEsol": 30.3}, "relaxation_volume_with_the_Fermi_level_at_the_conduction_band_Å3": {"r²SCAN": 28.0, "HSE06": 27.8, "PBEsol": 27.0}}, "saddle": {"charge": 1, "net_spin_μB": 0, "structure_in_r²SCAN": {"point_group_within_0.04_Å": "m", "in_words": "One In lies between the sites, with 1 P at 2.54 Å, 4 Ga at 2.62 to 2.78 Å and 4 P at 2.86 to 2.87 Å. One Ga has 3 P at 2.26 to 2.40 Å and 1 In at 2.62 Å, and lies 0.83 Å from a site of Ga, which in the perfect crystal has 4 neighbours at a mean 2.36 Å. The host's other largest moves are Ga by 0.41 Å, P by 0.36 Å and P by 0.31 Å.", "nearest_atoms_Å": ["Ga 0.28 -0.91 0.91", "In -0.28 0.91 -0.91", "P 2.10 -1.86 1.86", "P -0.84 -1.90 -0.97", "P -0.84 0.97 1.90", "P 2.23 1.17 -1.17", "Ga 0.84 2.60 -2.60", "Ga -2.21 -0.42 -2.40", "Ga -2.20 2.40 0.42", "P -0.71 1.01 -3.74", "P -0.71 3.74 -1.01", "P 2.15 3.90 -3.90"]}, "Bader_charges_and_volumes_in_r²SCAN": "In +0.53 e and 18.3 Å³; Ga +0.78 e and 16.0 Å³", "elastic_dipole_eV": {"r²SCAN": [17.8, 16.3, 16.3, -4.0, -3.8, 3.8], "HSE06": [17.5, 16.2, 16.2, -4.0, -3.7, 3.7], "PBEsol": [16.8, 14.9, 14.9, -3.2, -3.0, 3.0]}, "relaxation_volume_Å3": {"r²SCAN": 30.6, "HSE06": 30.4, "PBEsol": 29.3}, "relaxation_volume_with_the_Fermi_level_at_the_conduction_band_Å3": {"r²SCAN": 27.6, "HSE06": 27.1, "PBEsol": 25.9}}, "hop": {"largest_moves_between_its_ends": "Ga by (-1.6, -1.2, 1.2) Å and In by (1.5, -1.2, 1.2) Å", "barrier_eV": {"r²SCAN": 1.2, "HSE06": 1.2, "PBEsol": 1.12}, "migration_dipole_eV": {"r²SCAN": [0.8, -0.7, -0.7, -4.0, -3.8, 3.8], "HSE06": [0.4, -0.8, -0.8, -4.0, -3.7, 3.7], "PBEsol": [0.7, -1.2, -1.2, -3.2, -3.0, 3.0]}, "migration_volume_Å3": {"r²SCAN": -0.4, "HSE06": -0.7, "PBEsol": -1.1}, "slopes_of_the_barrier": {"meV_per_%_of_biaxial_strain": {"(0 0 1), (0 1 0)": {"r²SCAN": -7, "HSE06": -3, "PBEsol": -6}, "(1 0 0)": {"r²SCAN": 21, "HSE06": 20, "PBEsol": 31}}, "meV_per_%_of_strain_under_uniaxial_stress": {"[1 1 0], [1 0 -1]": {"r²SCAN": -42, "HSE06": -39, "PBEsol": -33}, "[1 -1 0], [1 0 1]": {"r²SCAN": 35, "HSE06": 36, "PBEsol": 27}, "[0 1 1]": {"r²SCAN": 51, "HSE06": 50, "PBEsol": 48}, "[0 1 -1]": {"r²SCAN": -30, "HSE06": -31, "PBEsol": -17}}}, "classical_rates_with_an_assumed_prefactor_of_1e13_per_s": {"at_400_°C": {"log10_of_hops_per_s": {"r²SCAN": 4.0, "HSE06": 4.0, "PBEsol": 4.6}, "factor_at_1_GPa_of_pressure": {"r²SCAN": 1.0, "HSE06": 1.1, "PBEsol": 1.1}, "range_of_the_methods_in_decades": 0.6}}}, "agreement_of_the_methods": "Each of the defect's volumes and slopes has 3 methods. Of the 10 that aren't close to zero, they agree on every sign, and their range is a median 13% of the largest size.", "series_in_r²SCAN": {"hydrostatic_pressure": {"volume_change_%": [-1.5, 0.0, 1.5], "pressure_GPa": [1.36, 0.0, -1.27], "lowest_form": {"mean_distance_from_In_to_its_4_nearest_P_Å": [2.53, 2.541, 2.551]}, "saddle": {"mean_distance_from_In_to_its_1_nearest_P_Å": [2.529, 2.54, 2.551]}, "barrier_eV": [1.194, 1.199, 1.201]}, "biaxial_strain_on_(0 0 1)_unless_another_is_named": {"strain_%": [-2.0, -1.0, 0.0, 1.0, 2.0], "stress_GPa": [-3.24, -1.57, 0.0, 1.46, 2.83], "volume_change_per_unit_strain": 1.15, "lowest_form": {"plane": ["(0 1 0)", "(0 1 0)", null, "(0 0 1)", "(0 0 1)"], "mean_distance_from_In_to_its_4_nearest_P_Å": [2.525, 2.533, 2.541, 2.549, 2.557]}, "saddle": {"plane": ["(1 0 0)", "(1 0 0)", null, "(0 0 1)", "(0 0 1)"], "mean_distance_from_In_to_its_1_nearest_P_Å": [2.561, 2.555, 2.54, 2.554, 2.566]}, "barrier_eV": [1.162, 1.181, 1.199, 1.196, 1.198]}, "uniaxial_stress_along_[1 1 0]_unless_another_is_named": {"strain_%": [-1.0, 0.0, 1.0], "stress_GPa": [-1.52, 0.0, 1.45], "volume_change_per_unit_strain": 0.56, "lowest_form": {"direction": ["[1 0 1]", null, "[1 0 -1]"], "mean_distance_from_In_to_its_4_nearest_P_Å": [2.536, 2.541, 2.544]}, "saddle": {"direction": ["[0 1 1]", null, "[1 1 0]"], "mean_distance_from_In_to_its_1_nearest_P_Å": [2.546, 2.54, 2.573]}, "barrier_eV": [1.157, 1.199, 1.16]}}, "run_times": ["r²SCAN relaxation and search for lower states of the perfect supercell, in the DFT code (256 atoms): 176 s on 32 vCPUs (AMD EPYC).", "r²SCAN relaxation and search for lower states, in the DFT code (257 atoms): 187 s on 32 vCPUs (AMD EPYC).", "r²SCAN relaxations and searches for lower states under strain of the perfect supercell, in the DFT code, 8 runs (256 atoms): 272 to 649 s each on 32 vCPUs (AMD EPYC).", "r²SCAN relaxations and searches for lower states under strain, in the DFT code (257 atoms): 1,535 s on 32 vCPUs (Intel Xeon).", "r²SCAN saddle search and search for lower states, in the DFT code (257 atoms): 1,439 s on 32 vCPUs (Intel Xeon).", "r²SCAN saddle searches and searches for lower states under strain, in the DFT code (257 atoms): 2,074 s on 32 vCPUs (AMD EPYC).", "HSE06 relaxation and search for lower states of the perfect supercell, in the DFT code (256 atoms): 56 s on one H200.", "HSE06 relaxation and search for lower states, in the DFT code (257 atoms): 61 s on one H100.", "HSE06 saddle search and search for lower states, in the DFT code (257 atoms): 75 s on one H100.", "PBEsol relaxation and search for lower states of the perfect supercell, in the DFT code (256 atoms): 196 s on 16 vCPUs (AMD EPYC).", "PBEsol relaxation and search for lower states, in the DFT code (257 atoms): 179 s on 16 vCPUs (AMD EPYC).", "PBEsol saddle search and search for lower states, in the DFT code (257 atoms): 436 s on 16 vCPUs (Intel Xeon)."]}